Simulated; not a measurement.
{"formula": "CaPd4In2Ga", "space_group": "R-3m", "property": "optical response and colour of a metal", "method": {"name": "r²SCAN", "program": "dft", "known_error": "In our tests on 21 metals, its reflectance near 633 nm missed the measured one by 4 percentage points in the median, but by 19 to 28 in copper, TiN and AuAl₂, and in an earlier test by 38 in VN."}, "notes": ["The spectrum is that of independent particles, without local fields or spin–orbit coupling. The free electrons' damping isn't calculated, but taken as 0.1 eV. The transitions between bands are smeared by 0.1 eV, and their lifetimes, which would smooth peaks and dips, are left out.", "A reflectance is a flat surface's at normal incidence, and the colour is that of its mirror reflection in daylight. They and ε are means over polarisations. The film is free-standing and has that mean ε, and the sunlight is AM1.5G. The sphere is far smaller than the wavelength, and a value for a range is a mean over photon energy.", "The lowest plasmon is taken as the first energy at which ε₁ rises through zero with an ε₂ under 2, or under 5 if that zero is sharp. The strongest peak of energy loss can lie far higher. Over 8 eV ε₁ often grazes zero, so the plasmon can be many eV wide, and another zero could have counted. Its energy hasn't been tested against measurement."], "structure": {"cell": {"a": 4.586, "c": 23.756}, "sites": [["Ca", "3a", 0, 0, 0], ["Pd", "6c", 0, 0, 0.1318], ["Pd", "6c", 0, 0, 0.3968], ["In", "6c", 0, 0, 0.2501], ["Ga", "3b", 0, 0, 0.5]], "relaxed_in": "r²SCAN", "starting_structure": "a calculated one from the Alexandria database"}, "values": {"unscreened_plasma_energy_of_free_electrons_eV": 5.93, "least_unscreened_plasma_energy_over_polarisations_eV": 4.8, "polarisation_of_plasmon_and_onset": "across c", "lowest_plasmon_eV": 12.1, "interband_onset_eV": null, "reflectance_percent": {"450 nm": 42, "550 nm": 48, "633 nm": 66, "650 nm": 69}, "permittivity_at_633_nm": {"ε1": -7.3, "ε2": 7.9}, "interband_ε2": {"0.5 eV": 83, "0.75 eV": 35, "1 eV": 18, "1.25 eV": 15, "1.5 eV": 10, "2 eV": 7.4, "3 eV": 8.4, "5 eV": 5.8}, "plasmonic_quality_−ε1/ε2_at_633_nm": 0.92, "colour_CIELAB": {"L*": 77, "a*": 11, "b*": 10, "C*": 15}, "sunlight_absorbed_by_an_opaque_piece_percent": 31, "daylight_through_a_10_nm_film_percent": 47, "width_of_hyperbolic_range_eV": 0.0, "absorption_of_a_small_sphere_in_water_um2_per_um3": {"400 to 700 nm": 30, "700 to 1350 nm": 3.9}, "mean_interband_ε2_from_800_to_2500_nm": 28}, "ground_state": {"method": "r²SCAN", "program": "dft", "energy_above_hull_meV_per_atom": 75, "magnetic_order": "none"}, "notes_on_the_results": {"notes": ["The free electrons' plasma energy is 5.93 eV (6.4 across c and 4.8 along c). The plasmon is given for light polarised across c, where the crystal conducts best. That polarisation's ε₁ first rises through zero at 2.38 eV, but with an ε₂ of 5.6 that is too damped to count as a plasmon. The lowest zero that is sharp, or has little loss, is the plasmon at 12.10 eV.", "Up to 8 eV, the mean ε₂ of the transitions between bands has local peaks of 9.1 at 3.4 eV and 5.2 at 6.7 eV. For light polarised across c, the ε₂ of the transitions between bands is already over 1 at 0.3 eV, the lowest energy that is looked at, so no onset is given. A clear window, in which it stays under 1 just above the plasmon, is looked for only where the plasmon lies under 5 eV.", "At 633 nm, depending on the polarisation, it reflects 68% across c and 63% along c, a contrast of 6 points by the unrounded values.", "Between 0.5 and 5 eV, a small sphere of it in water absorbs with its most prominent peak at 2.18 eV, where its cross-section for each volume is 37 μm² per μm³ and ε is −3.1 + 4.8i for the polarisation that absorbs most. By 5 eV that cross-section has risen further, to 65. The sphere's plasmon needs ε₁ near −3.5 and a small ε₂.", "From 3.89 eV to 4.90 eV, ε₁ is negative for one polarisation and positive for another, and that is the widest of several such stretches. But to count as hyperbolic it has to be larger in size than ε₂ in both, and no such range is 0.05 eV wide. Within that stretch it comes nearest at 4.44 eV, where ε is −0.92 + 5.8i across c and 0.89 + 6.1i along c."]}, "run_times": {"this_property": ["r²SCAN single point with independent-particle optics (8 atoms, 500 k-points, 130 bands, k·p interpolation between the k-points): 92 s on 4 vCPUs (AMD EPYC)."]}}